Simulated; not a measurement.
{"film": "amorphous In₂O₃", "defect": "one added H", "method": "Plane-wave PAW DFT in VASP 6.6.1, with the potentials In_d, Ga_d_GW, Zn, O and H, at 450 eV, in a periodic amorphous cell of about 72 metal atoms, made self-consistent at the one k-point (¼, ¼, ¼). Each run begins with a rough one in PBEsol, which in a charged cell gives a BRMIX warning, as it starts from neutral atoms. Every run is a single point at a structure that r²SCAN relaxed in our DFT code, in a cell that a learned potential had quenched. A defect's structure is a minimum from a search about one site. It needn't be the lowest there, nor its charge the stable one. The cell has one defect for about 100 O, and a uniform background cancels any charge. Its O are matched to the perfect film's by the least movement, which also names any vacant site, and a distance from the defect is from the nearest of that site and its H. r²SCAN and LAK are meta-GGAs, and HSE06 is a screened hybrid. A shift is a core electron's binding energy, as XPS sees it, less its element's mean in the perfect cell. An initial-state shift has no hole, and is that of the depth of r²SCAN's 1s level, for the metals too. A shift with the hole comes from the cost in total energy of taking an electron from one atom's O 1s, In 3d, Ga 2p or Zn 2p shell and out of the cell, while the valence electrons relax, without spin, and the atoms and the other core electrons are held. That cost less the 1s level's depth is set against its mean over eight O, or two atoms of that metal, drawn at random from the perfect cell, and the difference is added to the initial-state shift. A defect's cell is aligned with the perfect one on the levels of the half of the atoms that lie furthest from the defect. The atoms described are any hydroxyl's O, the nearest metal to any H on metal and, where electrons are trapped, the nearby metal or pair of metals whose spheres gain most s electrons in r²SCAN. Beside an H, those must also match the metals that hold the electrons in our DFT code. If that leaves no O or no metal, the most changed one is added, which is that within 4 Å whose 1s level the defect moves most, up or down. In, Ga and Zn count as bonded to O within 2.65, 2.35 and 2.5 Å, and to H within 2.45, 2.2 and 2.25, and H to O within 1.3.", "film's_making": "The film is modelled by 7 cubic, periodic and stoichiometric cells of 180 atoms, with no surface and no hydrogen of their own. A learned potential cooled each from a melt, at 30 K/ps from 1,900 to 700 K, at no pressure. Most compositions were cooled more slowly, but those like this one then tend to crystallise. 5 more of this film's cells were dropped for beginning to crystallise. r²SCAN relaxed the cells to zero pressure, though a cube keeps a shear stress of about 1 GPa, and aged them: it put a vacancy (neutral, and +2) or a proton at each O, or a hydride beside each metal atom, relaxed, undid that and relaxed again, and kept any form that was over 0.04 eV lower with no O–O or metal–metal bond. A wider search can still find lower ones. A sputtered or ALD film isn't made so, and its structure may differ.", "known_errors": "An initial-state shift can have the wrong sign beside a defect: in our first 450 or so defects, r²SCAN's hole added 0.4 to 1.0 eV at a hydroxyl, and took 0.3 to 1.0 eV from a metal with trapped electrons, 0.2 ± 0.1 from a hydride's metal and 0.1 ± 0.2 from an O beside a vacancy. Beside a charged defect that was alone, with no free carriers, the shifts would be roughly 0.2 eV higher for each positive charge and lower for each negative one, which can be 100% of them, and that isn't added. The few drawn atoms leave the zero of the shifts with a hole unsure by about 0.04 eV, or 8% of a shift of 0.5 eV. In five defects' cells, a cutoff of 600 eV or four k-points moved r²SCAN's shifts by at most 0.01 eV, or 2% of their mean size. Between gases, such shifts were within about 5% of those of PySCF with all electrons, though each metal had only two or three gases. No larger cell was tried, and no second code has repeated a film.", "lab_check": "Against hydroxyls' measured O 1s shifts in eight crystalline hydroxides and oxyhydroxides, r²SCAN's were 14% (0.16 eV) off on average, mostly too small, which passes our bar of 25%. LAK's and HSE06's were 12% off. In amorphous InGaZnO₄, ZnGa₂O₄ and ZnAl₂O₄, seven separations of O 1s from a metal's line, less the same in that metal's own oxide, were 92% (0.23 eV) off in r²SCAN, which misses that bar, though the sources themselves scatter by 0.1 to 0.3 eV. The shifts of metal–metal bonds in GaSe and InSe had the right sign and were 33% too small, but are too few for a test. No shift at a vacancy or a hydride was checked.", "series": "XPS shifts: added H atoms in amorphous In₂O₃", "cell": {"name": "cell 6, site 176", "atoms_with_no_defect": "In72 O108", "side_Å": 13.45, "film's_density_g/cm³": 6.77}, "charge": "−1", "hydrogen_is": "a hydroxyl", "atoms_within_4_Å_of_the_defect_or_described_below,_by_their_numbers_in_this_cell,_xyz_in_Å": "H 180: 0.00 0.00 0.00; O 98: -0.30 -0.91 0.20; O 149: 0.22 1.83 -0.70; In 23: 1.64 0.56 -1.91; In 67: 1.28 -2.34 0.50; In 16: -1.84 -0.95 1.78; In 13: -1.13 2.18 1.20; O 153: 2.52 -0.91 -0.57; O 94: -0.60 0.66 2.71; In 12: -1.31 -2.08 -1.49; O 154: 0.13 -0.73 -2.80; O 135: -2.71 0.89 0.55; O 176: 2.30 1.38 1.43; O 170: -2.62 -2.11 0.20; O 119: 1.78 -1.61 2.48; O 167: 0.63 -3.03 -1.57; In 48: 1.68 0.55 3.16; In 42: 1.90 3.15 0.23; O 148: -2.65 -0.82 -2.42; O 101: 3.14 1.88 -1.09; In 60: 3.87 0.47 0.39; O 93: -2.14 1.97 -2.63; In 66: -1.26 0.47 -3.77; In 65: 2.93 0.69 -4.53", "about_this_form": ["In r²SCAN this form's highest filled level lies over the conduction edge or within 0.3 eV of it, so in a larger cell the band may take its electrons.", "Its H is bonded as at charge +1, and metals nearby trap the two further electrons. Except in Ga-rich films with no In, such forms nearly always lie over their site's form at +1 in HSE06, even with the Fermi level at the conduction edge."], "atoms": [{"line": "O 1s of atom 98", "is": "a hydroxyl's O", "neighbours_(and_how_many_O_each_metal_has)": "In at 2.15 Å (6 O), In at 2.20 Å (6 O), In at 2.29 Å (6 O); H at 0.978 Å", "from_the_defect_Å": 0.98, "in_the_perfect_film": "In at 2.12 Å (6 O), In at 2.20 Å (6 O), In at 2.20 Å (5 O), In at 2.22 Å (6 O)", "moved_from_there_Å": 0.13, "initial-state_shift_in_r²SCAN_eV": 1.09, "of_which_the_change_from_the_perfect_film_eV": 0.95, "shift_with_the_hole_eV": {"r²SCAN": 1.87, "LAK": 2.01, "HSE06": 1.86}}, {"line": "In 3d of atom 23", "is": "a metal with a share of the trapped electrons", "neighbours": "O at 2.16, 2.17, 2.18 and 2.26 Å; nearest metal In at 2.92 Å", "from_the_defect_Å": 2.58, "in_the_perfect_film": "O at 2.07, 2.10, 2.11, 2.22, 2.25 and 2.57 Å; nearest metal In at 3.05 Å", "moved_from_there_Å": 1.07, "s_electrons_gained_in_r²SCAN": 0.12, "initial-state_shift_in_r²SCAN_eV": 0.47, "of_which_the_change_from_the_perfect_film_eV": 0.52, "shift_with_the_hole_eV": {"r²SCAN": -0.32, "LAK": -0.39, "HSE06": -0.42}}, {"line": "In 3d of atom 65", "is": "a metal with a share of the trapped electrons", "neighbours": "O at 2.13, 2.13, 2.21 and 2.27 Å; nearest metal In at 2.92 Å", "from_the_defect_Å": 5.44, "in_the_perfect_film": "O at 2.09, 2.09, 2.10 and 2.13 Å; nearest metal In at 3.28 Å", "moved_from_there_Å": 0.19, "s_electrons_gained_in_r²SCAN": 0.09, "initial-state_shift_in_r²SCAN_eV": 0.21, "of_which_the_change_from_the_perfect_film_eV": -0.39, "shift_with_the_hole_eV": {"r²SCAN": -0.56, "LAK": -0.62, "HSE06": -0.66}}], "other_atoms_within_4_Å": {"columns": "the atom (and its neighbours), its distance from the defect in Å, its initial-state shift in r²SCAN, and the change in that from the perfect film, in eV", "rows": ["O 149 (In4) 1.97 0.14 0.06", "In 67 (6 O) 2.71 0.21 0.14", "In 16 (6 O) 2.73 0.10 0.15", "In 13 (6 O) 2.73 0.11 0.30", "O 153 (In4) 2.74 0.06 0.19", "O 94 (In4) 2.85 0.01 0.04", "In 12 (6 O, was 5 O) 2.88 0.06 0.02", "O 154 (In4, was In3) 2.90 0.28 0.10", "O 135 (In4) 2.90 0.30 0.07", "O 176 (In3, was In4) 3.04 -0.68 -0.27", "O 170 (In3) 3.37 -0.27 -0.02", "O 119 (In4) 3.45 0.11 0.02", "O 167 (In4) 3.47 0.01 -0.03", "In 48 (6 O) 3.62 -0.08 -0.09", "In 42 (7 O) 3.68 -0.40 -0.15", "O 148 (In4) 3.68 0.03 -0.24", "O 101 (In4) 3.82 -0.18 0.10", "In 60 (6 O) 3.92 -0.33 -0.11", "O 93 (In4) 3.93 0.37 0.08", "In 66 (5 O) 4.00 0.27 -0.09"]}, "initial-state_shifts_in_r²SCAN_of_the_cell's_107_O_other_than_a_hydroxyl's": {"mean_change_from_the_perfect_film_of_the_12_within_4_Å_eV": 0.01, "greatest_eV": {"here": 0.78, "at_the_same_sites_in_the_perfect_film": 0.74}, "number_over_+0.8_eV": {"here": 0, "at_the_same_sites_in_the_perfect_film": 0}}, "rough_addition_to_the_shifts_beside_the_defect_if_it_were_alone,_with_no_background_or_free_carriers,_as_a_point_charge_in_the_film's_calculated_static_permittivity_eV": -0.16, "mean_seconds_for_one_hole_on_16_vCPUs,_with_the_last_two_starting_from_r²SCAN's_orbitals": {"the start in PBEsol": 297, "r²SCAN": 499, "LAK": 699, "HSE06": 2823}, "run_times": ["r²SCAN ground state, with core levels and field gradients, in VASP, 2 runs (180 to 181 atoms): 550 to 858 s each on 16 vCPUs (AMD EPYC, Intel Xeon).", "single points with a core hole in r²SCAN, then LAK, then HSE06, in VASP, 3 runs (181 atoms): 4,201 to 4,546 s each on 16 vCPUs (AMD EPYC).", "LAK ground state, with core levels and field gradients, in VASP (181 atoms): 981 s on 16 vCPUs (Intel Xeon).", "HSE06 ground state, with core levels and field gradients, in VASP (181 atoms): 3,291 s on 16 vCPUs (AMD EPYC)."]}